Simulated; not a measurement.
{"formula": "NaAgUSe3", "space_group": "Cmcm", "property": "effective masses", "method": {"name": "r²SCAN+rVV10 without spin–orbit coupling or phonons, as the bare bands' conductivity masses, averaged over each edge's carriers at 300 K", "program": "The DFT code and BoltzTraP2 26.3.1"}, "notes": ["A carrier's mass is the harmonic mean over directions.", "The distance to the next band is the least at one k-point, among the states within 0.1 eV of the edge.", "The masses are averaged over magnetic domains.", "The moments are held in their order, which a real crystal may have lost at 300 K. Another order, even of nearly the same energy, can halve or double a heavy mass.", "In reality an actinide's 5f bands are much changed by spin–orbit coupling and by correlation, which are left out, so the figures for any edge that is made of them are only a rough guide.", "The remaining notes are on the crystal's structure and ground state.", "A partly filled 5f shell has several states in r²SCAN, and a calculation can end in one that is up to 0.1 eV per atom above the lowest, with another gap and another ranking of the magnetic orders.", "The ground state's moments on uranium are the spins alone, without the orbital moments that spin–orbit coupling brings. The real moments on uranium, and their order, may be quite different, or they may vanish.", "r²SCAN puts the filled 5f levels of uranium too high and the empty ones too low, so the real gap may be much wider than r²SCAN's.", "r²SCAN+rVV10 can choose the wrong magnetic order, or give one to a crystal that really has none."], "caution": "Some of these results are doubtful; see the notes after them.", "structure": {"cell": {"a": 4.185, "b": 13.396, "c": 10.801}, "sites": [["Na", "4c", 0, 0.2485, 0.25], ["Ag", "4c", 0, 0.5346, 0.25], ["U", "4a", 0, 0, 0], ["Se", "4c", 0, 0.9142, 0.25], ["Se", "8f", 0, 0.3606, 0.5507]], "relaxed_in": "r²SCAN+rVV10", "starting_structure": "a calculated one from the Open Quantum Materials Database"}, "values": {"electron_mass_mₑ": 10, "electron_masses_by_direction_mₑ": {"along c": 4.3, "along b": 28, "along a": 43}, "electron_density_of_states_mass_mₑ": 14, "effective_density_of_conduction_states_at_300_K_per_cm3": 1.3e+21, "distance_to_the_next_conduction_band_of_its_spin_eV": 0.0, "hole_mass_mₑ": 2.4, "hole_masses_by_direction_mₑ": {"along a": 1.9, "along c": 2.0, "along b": 4.4}, "hole_density_of_states_mass_mₑ": 2.2, "effective_density_of_valence_states_at_300_K_per_cm3": 8.3e+19, "distance_to_the_next_valence_band_of_its_spin_eV": 0.05}, "ground_state": {"method": "r²SCAN+rVV10", "program": "dft", "energy_above_hull_meV_per_atom": 14, "magnetic_order": "antiferromagnetic"}, "notes_on_the_results": {"notes": ["Those differ slightly, which adds to the error of any difference between the runs, and can by itself fail a check.", "The gap of these bands, 0.66 eV, is well under HSE06's, 2.16, so their edges may be other states than the real ones, or have other shapes.", "The magnetic cell is twice as large as the crystal's primitive cell. That folds the bands, so the next band can be the same one, brought from another wavevector.", "The remaining notes are on the crystal's structure and ground state.", "In its magnetic order, a distortion strains the crystal by up to 0.3% and shifts atoms by up to 0.01 Å, which is averaged out in the structure that is given."], "on_the_method": {"known_error": "We have no test on magnets or on bands as narrow as its electrons', whose masses depend strongly on the functional, and whose real carriers often hop as small polarons."}}, "run_times": {"this_property": ["r²SCAN+rVV10 single point with band energies, 2 runs (24 atoms, 72 k-points, bands at 32 k-points, spin-polarised): 60 to 78 s each on 16 vCPUs (AMD EPYC).", "r²SCAN+rVV10 single point with band energies, 7 runs (24 atoms, 72 k-points, spin-polarised): from 7.9 min (bands at 1 k-point) to 12 min (bands at 320 k-points) on 16 vCPUs (AMD EPYC), summing to 76 min.", "BoltzTraP2, band interpolation and Boltzmann transport (24 atoms, 18 bands, 670 irreducible k-points): 17 s on 4 vCPUs (Intel Xeon).", "Together these used 21 vCPU-hours."]}}